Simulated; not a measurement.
{"formula": "CuAu2", "space_group": "I4/mmm", "property": "Mössbauer parameters", "of": {"nucleus": "197Au"}, "method": {"name": "r²SCAN", "program": "dft", "known_error": "Those of linear gold(I) were 11 to 38% too small, and those of square-planar gold(III) up to 1.9 mm/s off, most of all where the measured one is near zero."}, "notes": ["Spin–orbit coupling is left out, which can move the gradients at and beside Au. In our tests it moved some heavy elements' by next to nothing, and Bi's in Bi₂Se₃ by over half."], "values": {"sites": {"Au": {"isomer_shift_mm_per_s": null, "quadrupole_splitting_mm_per_s": 0.45, "Vzz_1e21_V_per_m2": 4.22, "asymmetry": 0, "Vzz_axis": "along c"}}}, "structure": {"cell": {"a": 2.853, "c": 11.478}, "sites": [["Cu", "2a", 0, 0, 0], ["Au", "4e", 0, 0, 0.3457]], "relaxed_in": "r²SCAN", "starting_structure": "a calculated one from the Alexandria database"}, "ground_state": {"method": "r²SCAN", "program": "dft", "energy_above_hull_meV_per_atom": 0, "magnetic_order": "none"}, "notes_on_the_results": {"notes": ["The parameters are for atoms at rest. Velocities are for the γ ray of 77.3 keV. The splitting has the sign of eQVzz, for the ground level's tabulated quadrupole moment Q of +547 mb (Stone, IAEA, INDC(NDS)-0833, 2021).", "At Au the isomer shift comes out as +0.57 mm/s.", "By Löwdin's projections in the DFT code, Au's d orbitals hold 9.77 electrons, and dxy + dx²−y² − (dxz + dyz)/2 − dz² is −0.01, with z along the axis of Vzz. These counts move charge from anions to cations, so they compare only between sites with like neighbours, and to about 0.03 electron. A positive imbalance makes Vzz more positive, but uneven p orbitals, which aren't counted, often outweigh it.", "The isomer shift is against a source in Pt, from the density at the nucleus by a straight line that is fitted to the measured shifts of 12 sites. It misses those by nearly a fifth of their range, so the shift isn't given as a value.", "The remaining notes are on the crystal's structure and ground state.", "The crystal's relaxation began in space group Immm with 3 atoms in the primitive cell, and ended within 0.03 Å of the higher symmetry of space group I4/mmm."]}, "run_times": {"this_property": ["r²SCAN single point with electric field gradients (3 atoms, 21,952 k-points): 30 s on 4 vCPUs (AMD EPYC).", "r²SCAN single point with electric field gradients on a coarser k-mesh as a check (3 atoms, 8,000 k-points): 26 s on 4 vCPUs (Intel Xeon).", "r²SCAN single point (3 atoms, 4,608 k-points): 22 s on 4 vCPUs (Intel Xeon).", "Together these used 5.2 vCPU-minutes."]}}